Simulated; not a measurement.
{"formula": "NaTcRhP2", "space_group": "I-4m2", "property": "electric field gradients and quadrupole couplings", "method": {"name": "r²SCAN", "program": "dft", "known_error": "In our tests on 74 crystals, 83 quadrupole couplings of various elements lay typically 10% from the measured ones, and within 25% four times in five, though small ones can be far off."}, "notes": ["The gradients are for atoms at rest. Vzz is the tensor's principal value of largest size. A coupling is the size of eQVzz/h, for the isotope's tabulated quadrupole moment Q (Stone, IAEA, INDC(NDS)-0833, 2021)."], "caution": "Some of these results are doubtful; see the notes after them.", "structure": {"cell": {"a": 4.052, "c": 9.553}, "sites": [["Na", "2a", 0, 0, 0], ["Tc", "2c", 0, 0.5, 0.25], ["Rh", "2d", 0, 0.5, 0.75], ["P", "4e", 0, 0, 0.3713]], "relaxed_in": "r²SCAN", "starting_structure": "a calculated one from the Alexandria database"}, "values": {"sites": {"Na": {"Vzz_1e21_V_per_m2": -0.72, "asymmetry": 0.0, "Vzz_axis": "along c", "isotope": "23Na", "quadrupole_coupling_size_MHz": 1.81, "highest_NQR_line_MHz": 0.904}, "Tc": {"Vzz_1e21_V_per_m2": 4.15, "asymmetry": 0.0, "isotope": "99Tc", "quadrupole_coupling_size_MHz": 12.9, "highest_NQR_line_MHz": 2.15}, "Rh": {"Vzz_1e21_V_per_m2": 5.18, "asymmetry": 0.0}, "P": {"Vzz_1e21_V_per_m2": -4.55, "asymmetry": 0.83}}}, "ground_state": {"method": "r²SCAN", "program": "dft", "energy_above_hull_meV_per_atom": 0, "magnetic_order": "none"}, "notes_on_the_results": {"notes": ["At Tc, Rh and P, a coarser mesh of k-points may change the gradient by up to a quarter, or by 0.04 × 10²¹ V/m² where it is small.", "Where the asymmetry is near 1, Vzz's sign and axis say little."]}, "run_times": {"this_property": ["r²SCAN single point with electric field gradients, 2 runs (5 atoms): 46 s (3,087 k-points) and 81 s (4,800 k-points) on 4 vCPUs (Intel Xeon)."]}}